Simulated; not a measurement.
{"step": "CH2NH2* → CH2NH* + H*", "face": "TiSi(210)", "about": "Part of a network of reactions for the thermal atomic layer deposition of TiSi on itself. The slab was cut from the crystal at rev-vdW-DF2's lattice (a = 6.520, b = 3.632, c = 4.994 Å), and is 8.2 Å thick, with its lowest 56% of atoms held and Si outermost. In rev-vdW-DF2 it had the lowest surface energy of 38 endings of 9 low-index faces that aren't polar, each in its smallest cell, at chemical potentials midway between those of the film's equilibria with its two neighbouring solids. In rev-vdW-DF2's tests of this slab with Cl, CO and an adatom, a finer k-mesh than the energies' moved an energy of adsorption by up to 0.005 eV (0.3%), a wider cell (where the site was the same) by 0.006 eV (0.4%), and more held layers by 0.03 eV (1.6%), where the percentages are of those energies' mean size.", "method": "Plane-wave PAW DFT in our DFT code. rev-vdW-DF2 made the structures and vibrations, from starts that learned potentials proposed, and r²SCAN+rVV10, optB88-vdW and RPBE are single points on those structures. optB88-vdW is close kin to rev-vdW-DF2, so their agreement shows little, and RPBE has no dispersion, so it binds large fragments too weakly. A star marks what is adsorbed. Each fragment is alone in its cell on a clean face, where a film that grows is crowded and rough. Energies are electronic, with no zero-point energy unless they say so. The slab is Ti32Si32, with its lowest 36 atoms held, in a cell of 0.97 nm² by 25 Å, with a dipole correction. Its k-mesh is 2×2 shifted for structures and 3×3 shifted for energies, which are extrapolated from a Gaussian smearing of 0.2 eV. Each energy had a search for lower electronic states. rev-vdW-DF2's also tested for a magnet, and the other methods have spin only where it found one. Wavenumbers are with the slab held still, so by the reduced mass the stretch of a bond to one of its atoms is too low, by up to about half where that atom is much the lighter. Reactants and products are each at their lowest found, and apart, from runs that aren't among those timed here. Atoms count as bonded within 1.22 times the sum of their covalent radii plus 0.1 Å, and hollows of different stacking aren't told apart.", "search": "The learned potential PET-MAD began 18 scans and 40 guesses with the bonds half made, and refined the lowest, which it also tried at 24 other places. Another learned potential climbed from 32 copies of the lowest tops. DFT tried 3 of the lowest paths, and a lower one may exist. Moves between sites and conformers are taken to be faster than the step. One calculator jumped between all these structures, which is the likely cause of any warning on its trajectory's energy.", "known_errors": ["Against 15 barriers of small molecules on Ru, Rh, Ir and NiAl, derived from measurements (three are those of functionals that match molecular beams, one of them RPBE), the mean absolute error was 0.41 eV (46% of the mean size) in rev-vdW-DF2, 0.50 (55%) in r²SCAN+rVV10, 0.35 (39%) in optB88-vdW and 0.16 (18%) in RPBE. On average rev-vdW-DF2 put the 7 from the gas 0.56 eV (77%) too low, the 5 splittings on the surface 0.29 eV (31%) too low and the 3 recombinations 0.28 eV (22%) too high. In rev-vdW-DF2, 29 differences between them of over 0.2 eV (0.87 on average) were 58% off, and 86% had the right sign. So rev-vdW-DF2 missed our pass mark (0.2 eV and 25%, with differences under 50% off and 85% right in sign). RPBE met it. Trends between faces are barely tested. No measured case had a halogen, a precursor or a large ligand, or was on Mo or a silicide.", "A random 162 steps were searched again on PET-MAD alone, about three times as hard and from another seed. In rev-vdW-DF2 its top was over 0.1 eV lower (about 14% of a typical barrier) in 24, and that much higher in 11. Only 10 of the lower ones were converged saddles that lead to the products, and those were at most 0.5 eV lower.", "As a test of the program alone, VASP made r²SCAN+rVV10 single points on the same structures for 1099 steps of smaller fragments without spin. Its barriers differed from our DFT code's by a mean 0.004 eV (0.6% of their mean size), and by at most 0.03."], "outcome": "The top is a saddle that was converged on DFT's forces, with a negative curvature along its mode. DFT relaxations from its two sides gave the structures before and after it. Those could stop at 0.05 eV/Å, so either may be a shelf and no true minimum.", "top_above_the_reactants_eV": {"rev-vdW-DF2": 1.1, "r²SCAN+rVV10": 1.22, "optB88-vdW": 1.12, "RPBE": 1.05, "range": "0.17 eV, 15% of their mean size (0.12 eV without RPBE)"}, "reaction_energy_eV": {"rev-vdW-DF2": -0.03, "r²SCAN+rVV10": 0.06, "optB88-vdW": 0.02, "RPBE": 0.21, "range": "0.24 eV, of values near zero (0.09 eV without RPBE)", "signs": "too near zero to tell"}, "rates": {"about": "By transition-state theory, at kT/h over the highest in free energy of the top and the two sides, with no tunnelling, diffusion or count of equivalent paths. Where two fragments meet, a constant is per site, and is to be multiplied by both coverages. The adsorbate's atoms vibrate harmonically on a rigid slab, with imaginary modes and those under 50 cm⁻¹ raised to that, which understates the entropy of what is loosely bound.", "°C": [200, 300, 400], "forward": {"rev-vdW-DF2_zero_point_change_to_the_top_eV": -0.19, "rev-vdW-DF2_prefactor_over_the_top_at_300_°C_per_s": "7.8e+12", "log10_rate_constant_per_s": {"rev-vdW-DF2": [3.2, 4.9, 6.2], "r²SCAN+rVV10": [1.9, 3.9, 5.3], "optB88-vdW": [3.0, 4.8, 6.1], "RPBE": [3.8, 5.4, 6.6], "range": [1.9, 1.5, 1.3], "range_without_RPBE": [1.3, 1.0, 0.9]}}, "backward": {"rev-vdW-DF2_zero_point_change_to_the_top_eV": -0.03, "rev-vdW-DF2_prefactor_over_the_top_at_300_°C_per_s": "2.5e+13", "log10_rate_constant_per_s": {"rev-vdW-DF2": [1.6, 3.7, 5.2], "r²SCAN+rVV10": [1.3, 3.5, 5.0], "optB88-vdW": [2.0, 4.0, 5.5], "RPBE": [4.7, 6.3, 7.4], "range": [3.4, 2.8, 2.4], "range_without_RPBE": [0.7, 0.5, 0.5]}}}, "in_rev-vdW-DF2": {"apart": {"CH2NH2*": "C to 1 Si; H to 1 Ti; N to 1 Ti", "CH2NH*": "C to 2 Ti; H to 1 Ti; N to 1 Si and 1 Ti", "H*": "H to 1 Si and 2 Ti"}, "along_the_path": {"before": {"eV_against_the_top_on_the_structures_mesh": -1.05, "parting_N4–H5_Å": 1.02, "bonded": "C to 1 Si; N to 1 Ti"}, "top": {"eV_against_the_top_on_the_structures_mesh": 0.0, "parting_N4–H5_Å": 1.5, "bonded": "C to 1 Si; N to 1 Ti; H to 1 Ti"}, "after": {"eV_against_the_top_on_the_structures_mesh": -0.67, "parting_N4–H5_Å": 2.49, "bonded": "C to 1 Si and 1 Ti; N to 1 Ti; H to 1 Si and 2 Ti"}}, "at_the_top": {"bonds_to_the_slab_Å": {"C1–Si(s)": [1.97], "N4–Ti(s)": [2.01], "H5–Ti(s)": [1.87]}, "own_bonds_Å": {"C1–H2": 1.11, "C1–H3": 1.1, "C1–N4": 1.45, "N4–H6": 1.02}, "bader_charge_e": -1.01, "bader_charges_e": {"C1": -0.23, "H2": 0.01, "H3": 0.03, "N4": -1.06, "H5": -0.11, "H6": 0.37}, "work_function_eV": {"clean": 4.59, "with_it": 4.11}, "d_band_centre_of_the_bonded_atoms_when_clean_eV": 0.99, "largest_move_of_a_slab_atom_Å": 0.22, "wavenumbers_cm-1": "1209i 130 185 237 437 493 567 684 824 1008 1057 1112 1236 1399 1405 2889 2948 3406", "structure_Å": "C1 0.00 0.00 1.91; H2 -0.85 -0.02 2.62; H3 0.80 -0.67 2.27; N4 0.51 1.33 1.66; H5 -0.55 1.86 0.75; H6 0.54 1.97 2.46; Si(s) -0.64 -0.64 0.16; Ti(s) 0.99 1.61 -0.27"}}, "run_times": ["a search for a fragment's poses with the learned potential PET-MAD (70 atoms): 136 s on 16 vCPUs (AMD EPYC).", "a search for a step's saddles with the learned potential PET-MAD (70 atoms): 857 s on 16 vCPUs (AMD EPYC).", "rev-vdW-DF2 search for a saddle and its ends in our DFT code, with the learned potential PET-MAD choosing the steps (70 atoms): 479 s on 16 vCPUs (AMD EPYC).", "rev-vdW-DF2 relaxation of a slab in our DFT code (64 atoms): 52 s on 16 vCPUs (Intel Xeon).", "rev-vdW-DF2 single point on a slab in our DFT code, with a search for lower electronic states, 3 runs (64 to 70 atoms): 60 to 234 s each on 16 vCPUs (AMD EPYC, Intel Xeon).", "r²SCAN+rVV10 single point on a slab in our DFT code, with a search for lower electronic states, 2 runs (64 to 70 atoms): 250 to 346 s each on 16 vCPUs (Intel Xeon).", "optB88-vdW single point on a slab in our DFT code, with a search for lower electronic states, 2 runs (64 to 70 atoms): 56 to 72 s each on 16 vCPUs (Intel Xeon).", "RPBE single point on a slab in our DFT code, with a search for lower electronic states, 2 runs (64 to 70 atoms): 32 s each on 16 vCPUs (AMD EPYC, Intel Xeon).", "searches for saddles and their ends with a learned potential, and not DFT (70 atoms): 26 s on one shared H100.", "rev-vdW-DF2 force constants of an adsorbate by finite differences in our DFT code (70 atoms): 1,266 s on 16 vCPUs (Intel Xeon)."]}